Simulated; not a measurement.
{"formula": "C14H9Cu2N5S2", "space_group": "P-1", "property": "refractive index and optical absorption", "method": {"name": "r²SCAN+rVV10 by independent particles, moved to HSE06's gap, without excitons, local fields, phonons or spin–orbit coupling", "program": "dft", "known_error": "In our tests on 54 crystals with direct gaps over 1.2 eV, it missed the refractive index measured below the gap by 3% on average, while Abbe numbers were about a quarter too high, and absorption near the edge was often only half the measured."}, "notes": ["Local fields would lower the index and the absorption most for light polarised perpendicular to its layers. In our tests on four layered semiconductors, that index less the one within the layers was 0.2 to 0.6 too high, so a large birefringence may be half the real one, and a small one many times too small or of the wrong sign.", "The onsets share the error of HSE06's gap. In our tests on 80 compounds of Cu or Ag, HSE06 missed the measured gap by 0.35 eV on average, and was usually too narrow.", "Coordinates of k are in the reciprocal axes of the conventional cell.", "The remaining notes are on the crystal's structure and ground state.", "r²SCAN+rVV10 puts Cu's and Ag's filled d levels too high, so such a compound's gap is typically 0.6 to 1.1 eV too narrow, and can close."], "values": {"refractive_index_at_long_wavelengths": 2.08, "electronic_permittivity": 4.32, "refractive_index_at_589_nm": 2.28, "refractive_index_at_589_nm_by_polarisation": {"at 29° from b": 1.85, "at 41° from a": 2.18, "at 49° from a": 2.73}, "birefringence_at_long_wavelengths": 0.632, "birefringence_at_589_nm": 0.884, "abbe_number": null, "onset_of_direct_absorption_at_1_per_μm_eV": 2.27, "onset_above_band_gap_eV": 0.06, "onset_of_direct_absorption_at_10_per_μm_eV": 3.54, "direct_absorption_at_589_nm_per_μm": 0, "efficiency_of_an_ideal_solar_cell_0.5_μm_thick_by_direct_absorption_percent": 16.3}, "structure": {"cell": {"a": 8.702, "b": 8.656, "c": 9.191, "alpha": 82.03, "beta": 89.35, "gamma": 84.2}, "sites": [["Cu", "2i", 0.0414, 0.3605, 0.2803], ["Cu", "2i", 0.3473, 0.3199, 0.6749], ["C", "2i", 0.049, 0.8413, 0.4529], ["C", "2i", 0.1239, 0.3639, 0.9603], ["C", "2i", 0.1498, 0.91, 0.3521], ["C", "2i", 0.1779, 0.8591, 0.9714], ["C", "2i", 0.2136, 0.9867, 0.8735], ["C", "2i", 0.2465, 0.7457, 0.615], ["C", "2i", 0.2902, 0.7357, 0.0222], ["C", "2i", 0.3073, 0.8935, 0.385], ["C", "2i", 0.3547, 0.8097, 0.5205], ["C", "2i", 0.3658, 0.9884, 0.8253], ["C", "2i", 0.3827, 0.4832, 0.3601], ["C", "2i", 0.4203, 0.962, 0.2851], ["C", "2i", 0.4427, 0.7361, 0.9764], ["C", "2i", 0.4777, 0.8644, 0.8772], ["N", "2i", 0.0946, 0.7596, 0.5831], ["N", "2i", 0.1227, 0.3378, 0.0894], ["N", "2i", 0.3883, 0.0988, 0.1934], ["N", "2i", 0.4324, 0.0954, 0.7247], ["N", "2i", 0.4884, 0.5479, 0.3132], ["H", "2i", 0.0739, 0.148, 0.5706], ["H", "2i", 0.0602, 0.8527, 0.009], ["H", "2i", 0.1055, 0.974, 0.249], ["H", "2i", 0.1278, 0.0822, 0.8338], ["H", "2i", 0.2567, 0.6384, 0.0992], ["H", "2i", 0.2809, 0.6802, 0.7206], ["H", "2i", 0.2863, 0.1683, 0.185], ["H", "2i", 0.4753, 0.796, 0.5521], ["H", "2i", 0.4704, 0.3584, -0.0165], ["S", "2i", 0.1174, 0.3969, 0.7805], ["S", "2i", 0.2406, 0.3903, 0.4371]], "relaxed_in": "r²SCAN+rVV10", "starting_structure": "a measured one from the Crystallography Open Database"}, "ground_state": {"method": "r²SCAN+rVV10", "program": "dft", "energy_above_hull_meV_per_atom": 213, "magnetic_order": "none"}, "notes_on_the_results": {"notes": ["Every transition is moved up by 0.98 eV, which makes the least direct gap 2.27 eV, as in HSE06. The band gap in HSE06 is 2.21 eV, and without phonons nothing is absorbed between the two.", "The transition across r²SCAN+rVV10's least direct gap, at a point near k = (0.47, 0.19, 0.38), is weak: its Kane energy 2|p|²/m is 0.08 eV, as a mean over polarisations. The first transition at that point whose mean Kane energy is 1 eV or more lies 2.09 eV higher.", "Some polarisation reaches 1 per μm at 2.27 eV, and at 2.36 eV all of them do, a spread of 0.09 eV. The first polarisation lies at 45° from c and the last at 38° from b, 89° apart.", "Up to 9 eV, the mean ε₂, smoothed by 0.1 eV, has 5 peaks, of which the lowest in energy and the most prominent are 1.2 at 2.4 eV, 5.7 at 4.4 eV, 4.8 at 6.5 eV and 3.0 at 7.8 eV.", "The mean index doesn't rise from 656 nm to 486, where it is 2.21 and 2.18, so it has no Abbe number.", "Sunlight (AM1.5G) offers 10.4 mA/cm² above the band gap of 2.21 eV, of which a film 500 nm thick on a mirror, with no reflection at its front, absorbs 9.3 by direct transitions. With only the radiative loss of a perfect absorber with that gap, a film's efficiency would be 16.3%.", "The remaining notes are on the crystal's structure and ground state.", "Its volume ends 6% smaller than in the measured structure from which it began. The calculation leaves out thermal and zero-point expansion."]}, "run_times": {"this_property": ["HSE06 single point with band energies (64 atoms, 18 k-points, bands at 10 k-points): 61 s on 32 vCPUs (AMD EPYC).", "r²SCAN+rVV10 single point with independent-particle optics (64 atoms, 36 k-points, 301 bands, k·p interpolation between the k-points): 80 s on 16 vCPUs (AMD EPYC).", "r²SCAN+rVV10 single point with independent-particle optics (64 atoms, 36 k-points, 1 k-point for the optics, 78 empty bands): 64 s on 16 vCPUs (AMD EPYC).", "Together these used 71 vCPU-minutes."]}}